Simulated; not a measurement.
{"formula": "GaP", "crystal": "GaP", "space_group": "F-43m", "property": "how much a point defect lowers the lattice thermal conductivity", "of": {"defect": "Ge on P's site", "site": "4c (0.25, 0.25, 0.25)", "charge": -1, "unpaired_electrons": 0, "guest's_distance_from_that_site_in_r²SCAN_Å": 0.0, "masses_amu": {"Ge": 72.6, "P": 31.0}, "1e20_per_cm3_as_percent_of_the_atoms": 0.2}, "series": ["Defects on P's site in GaP, at a charge of −1, as scatterers of heat", "Ge on P's site in GaP, at each charge, as a scatterer of heat", "Ge on P's site in different crystals, at a charge of −1, as a scatterer of heat"], "method": {"programs": "VASP 6.6.1 for the forces, phono3py 4.13 for three-phonon scattering and the Boltzmann equation, FourPhonon 1.3 for four-phonon scattering, and our own scripts for the sum over the three lowest branches, isotope scattering (by Tamura's formula), relaxations, force constants and T-matrix", "steps": ["The defect's spin and starting structure were taken from a separate search of ours in VASP, among several structures. By that search's energies in r²SCAN, set against HSE06's band edges, this is its stable charge for Fermi levels from 0.26 to 2.26 eV above the valence-band top, in a gap of 2.26 eV.", "It was relaxed in r²SCAN in supercells of 64 and 216 sites, and from r²SCAN's structure in HSE06 and in PBEsol in 64, each at that method's own lattice constants, in a uniform background charge. Since one k-point can distort a defect in the small supercell, r²SCAN relaxed it there with 4 symmetric ones, and the force that one alone then leaves was taken out of the other two methods' relaxations. Its distances and stretching constants are given for the large supercell in r²SCAN, and for the small one in the other two.", "In each of those, force constants were calculated for the guest and its first neighbours, and for any far-moved or spin-bearing atoms and their neighbours, by moves of ±0.02 Å, with symmetry used for equivalent atoms. In r²SCAN's small supercell that was done for the nearest 17 atoms, out to about the second neighbours, and every method takes the outer ones' part from there. HSE06 and PBEsol take the change from the small supercell to the large one from r²SCAN. Further out, to about 11 Å, the change in the force constants comes from the defect's strain and the pure crystal's third-order constants.", "Each phonon's rate of scattering is the T-matrix's, which holds to all orders for one defect in an endless crystal (after Mingo and others, 2010). It's averaged over the defect's orientations, multiplied by the concentration, and added to the phonon's other rates. A rate that is given for a frequency is a weighted mean over the phonons within about 12% of it, each scaled to it as the fourth power (or within about 20% and as the square, for the pure crystal's). So near a sharp resonance it can be far from the rate at that very frequency. Mass and bonds interfere, so their separate parts don't add up to the whole. A resonance here is a frequency at which one scattering channel's phase shift rises through an odd multiple of π/2, where that channel scatters as strongly as it can. It may be sharp or very broad, and is counted only if the shift goes on by at least 0.1π before it falls back. The shifts are found with the crystal's spectrum smoothed over about 0.2% of its highest frequency, so a resonance that needs a sharper feature of that spectrum, such as a flat band's edge, isn't counted. In 200 tests on coarser grids of frequencies and wavevectors, 96% gave the same result within 3%. In the others the lowest resonance moved by up to 60%, or was found on only one grid.", "The pure crystal was relaxed in each method, at 0 K and with no thermal expansion. HSE06's was relaxed in r²SCAN with the hybrid's change in the forces and stress added, as found in a supercell of 64 atoms.", "Its harmonic force constants come from moving each atom by ±0.02 Å, in r²SCAN in a supercell of 216 atoms. HSE06's and PBEsol's are those, plus the method's own difference from r²SCAN in 64 atoms. Each supercell has one k-point, away from Γ, and a cutoff of 420 eV. The host's Ga has its d shell in the PAW core. The dipoles' long-range part has VASP's Born charges in PBEsol, and the electronic permittivity in r²SCAN from our DFT code. It's multiplied by 1.02 in HSE06 and 0.89 in PBEsol, as fitted to their distant force constants.", "Its third- and fourth-order constants were fitted to the forces in small, randomly shaken supercells, in r²SCAN and in PBEsol. HSE06 has no fit of its own. It takes r²SCAN's, with the third order multiplied by 1.01, the ratio of the two methods' cubic forces in one shaken supercell.", "The conductivity is the lattice's alone, with three-phonon, four-phonon and natural isotope scattering, and is a mean over directions unless one is named. Relaxation times were summed over a mesh of 29,791 wavevectors, except in the three lowest branches, which our own script summed over 6,000 distinct ones that crowd towards Γ. There the three- and four-phonon rates are interpolated, with the three-phonon ones near Γ calculated on meshes two and four times as fine. For longer waves than were calculated, both are taken to fall as the square of the frequency. What the full solution of the Boltzmann equation adds to the relaxation times' result was taken from a mesh of 9,261 wavevectors, and the tunnelling between branches was added."], "known_error": "This method missed our pass mark against measurements at 300 K. For 11 impurities that give few free carriers, r²SCAN's added thermal resistivity is typically off by a factor of 1.6, either way, where the mark was 1.5. The worst three are off by 2.5 to 3, and the conductivity itself typically by 22%. Of 21 pairs of their samples that differ clearly, 15 are in the right order. A twelfth impurity gave no result. It's much worse for dopants that give free carriers. For five in Si, 3C-SiC and GaN, the measured added resistivity is typically four times r²SCAN's, and can be far more, probably because the carriers' own scattering is left out. So these values aren't those of a crystal with that many free carriers. The change in the force constants is cut off beyond the nearest atoms, in every method alike. Against r²SCAN's own forces for a frozen sound wave, on ten dopants, that put the bonds' part of the scattering off by about 10% in the middle of the acoustic band, and by a typical factor of 1.5 (2.7 at worst) at the lowest frequencies tested, either way. Against published calculations of 12 defects, r²SCAN's added resistivity is within 40% for nine. For three shallow dopants it's about two to four times smaller than theirs, which we haven't explained."}, "results": {"r²SCAN": {"mean_conductivity_at_300_K_without_free_carriers_W_per_m_K": {"pure": 103, "1e17 per cm³": 103, "1e18 per cm³": 101, "1e19 per cm³": 91.9, "1e20 per cm³": 59.8, "1e21 per cm³": 28.9}, "defects_per_cm3_that_lower_it_by": {"a tenth": 9.4e+18, "half": 1.7e+20}, "with_1e20_defects_per_cm3": {"fall_at_300_K_percent": 42, "added_thermal_resistivity_at_300_K_m_K_per_kW": 7.0, "conductivity_at_300_K_with_part_of_the_scattering_W_per_m_K": {"the change of mass alone": 73.6, "the change of the bonds alone": 87.4}, "other_conductivities_W_per_m_K": {"at 200 K": {"pure": 173, "with_defects": 88.8}, "at 400 K": {"pure": 71.1, "with_defects": 45.6}, "at 600 K": {"pure": 42.1, "with_defects": 30.8}, "with boundaries that limit free paths to 20 nm, at 300 K": {"pure": 8.03, "with_defects": 6.93}, "with boundaries that limit free paths to 100 nm, at 300 K": {"pure": 22.3, "with_defects": 16.3}, "with boundaries that limit free paths to 1000 nm, at 300 K": {"pure": 58.9, "with_defects": 35.4}}, "below_which_half_of_the_heat_is_carried_by_relaxation_times_at_300_K": {"frequency_THz": {"pure": 2.1}, "free_path_nm": {"pure": 770}}, "mean_scattering_rates_of_phonons_at_300_K_per_ns": {"0.5 THz": {"by_the_defects": 0.0044, "by_their_mass_alone": 0.0033, "by_their_bonds_alone": 0.001, "in_the_pure_crystal": 0.77}, "1 THz": {"by_the_defects": 0.086, "by_their_mass_alone": 0.06, "by_their_bonds_alone": 0.018, "in_the_pure_crystal": 5.0}, "1.5 THz": {"by_the_defects": 0.66, "by_their_mass_alone": 0.4, "by_their_bonds_alone": 0.12, "in_the_pure_crystal": 3.6}, "2 THz": {"by_the_defects": 5.1, "by_their_mass_alone": 2.0, "by_their_bonds_alone": 0.7, "in_the_pure_crystal": 3.9}, "3 THz": {"by_the_defects": 48, "by_their_mass_alone": 13, "by_their_bonds_alone": 20, "in_the_pure_crystal": 28}, "4 THz": {"by_the_defects": 26, "by_their_mass_alone": 5.3, "by_their_bonds_alone": 13, "in_the_pure_crystal": 160}}}, "lowest_resonance": "none up to 4.2 THz, below which over 90% of the pure crystal's heat is carried", "the_guest's_neighbours": [{"to": "4 Ga", "distance_Å": 2.37, "stretching_constant_eV_per_Å2": 8.4}], "P's_neighbours_in_the_pure_crystal": [{"to": "4 Ga", "distance_Å": 2.37, "stretching_constant_eV_per_Å2": 6.4}], "principal_stiffnesses_against_moving_that_atom_alone_eV_per_Å2": {"Ge": [13.8, 13.8, 13.8], "P in the pure crystal": [13.1, 13.1, 13.1]}}, "HSE06": {"mean_conductivity_at_300_K_without_free_carriers_W_per_m_K": {"pure": 113, "1e17 per cm³": 113, "1e18 per cm³": 112, "1e19 per cm³": 100, "1e20 per cm³": 64.3, "1e21 per cm³": 30.6}, "defects_per_cm3_that_lower_it_by": {"a tenth": 8.7e+18, "half": 1.6e+20}, "with_1e20_defects_per_cm3": {"fall_at_300_K_percent": 43, "added_thermal_resistivity_at_300_K_m_K_per_kW": 6.7, "conductivity_at_300_K_with_part_of_the_scattering_W_per_m_K": {"the change of mass alone": 79.4, "the change of the bonds alone": 94.9}, "other_conductivities_W_per_m_K": {"at 200 K": {"pure": 189, "with_defects": 95.2}, "at 400 K": {"pure": 78.3, "with_defects": 49.2}, "at 600 K": {"pure": 46.7, "with_defects": 33.5}, "with boundaries that limit free paths to 20 nm, at 300 K": {"pure": 8.41, "with_defects": 7.22}, "with boundaries that limit free paths to 100 nm, at 300 K": {"pure": 23.6, "with_defects": 17.0}, "with boundaries that limit free paths to 1000 nm, at 300 K": {"pure": 63.2, "with_defects": 37.3}}, "below_which_half_of_the_heat_is_carried_by_relaxation_times_at_300_K": {"frequency_THz": {"pure": 2.1}, "free_path_nm": {"pure": 840}}, "mean_scattering_rates_of_phonons_at_300_K_per_ns": {"0.5 THz": {"by_the_defects": 0.0042, "by_their_mass_alone": 0.0032, "by_their_bonds_alone": 0.00097, "in_the_pure_crystal": 0.75}, "1 THz": {"by_the_defects": 0.083, "by_their_mass_alone": 0.058, "by_their_bonds_alone": 0.017, "in_the_pure_crystal": 4.4}, "1.5 THz": {"by_the_defects": 0.63, "by_their_mass_alone": 0.38, "by_their_bonds_alone": 0.12, "in_the_pure_crystal": 3.4}, "2 THz": {"by_the_defects": 4.6, "by_their_mass_alone": 1.9, "by_their_bonds_alone": 0.66, "in_the_pure_crystal": 3.5}, "3 THz": {"by_the_defects": 50, "by_their_mass_alone": 14, "by_their_bonds_alone": 20, "in_the_pure_crystal": 24}, "4 THz": {"by_the_defects": 27, "by_their_mass_alone": 5.5, "by_their_bonds_alone": 14, "in_the_pure_crystal": 120}}}, "lowest_resonance": "none up to 4.2 THz, below which over 90% of the pure crystal's heat is carried", "the_guest's_neighbours": [{"to": "4 Ga", "distance_Å": 2.37, "stretching_constant_eV_per_Å2": 8.7}], "P's_neighbours_in_the_pure_crystal": [{"to": "4 Ga", "distance_Å": 2.37, "stretching_constant_eV_per_Å2": 6.7}], "principal_stiffnesses_against_moving_that_atom_alone_eV_per_Å2": {"Ge": [14.1, 14.1, 14.1], "P in the pure crystal": [13.5, 13.5, 13.5]}}, "PBEsol": {"mean_conductivity_at_300_K_without_free_carriers_W_per_m_K": {"pure": 98.3, "1e17 per cm³": 98.1, "1e18 per cm³": 96.6, "1e19 per cm³": 85.5, "1e20 per cm³": 54.9, "1e21 per cm³": 27.5}, "defects_per_cm3_that_lower_it_by": {"a tenth": 7.1e+18, "half": 1.5e+20}, "with_1e20_defects_per_cm3": {"fall_at_300_K_percent": 44, "added_thermal_resistivity_at_300_K_m_K_per_kW": 8.0, "conductivity_at_300_K_with_part_of_the_scattering_W_per_m_K": {"the change of mass alone": 69.7, "the change of the bonds alone": 78.9}, "other_conductivities_W_per_m_K": {"at 200 K": {"pure": 168, "with_defects": 82.4}, "at 400 K": {"pure": 66.4, "with_defects": 41.5}, "at 600 K": {"pure": 38.3, "with_defects": 27.7}, "with boundaries that limit free paths to 20 nm, at 300 K": {"pure": 8.13, "with_defects": 6.88}, "with boundaries that limit free paths to 100 nm, at 300 K": {"pure": 22.0, "with_defects": 15.5}, "with boundaries that limit free paths to 1000 nm, at 300 K": {"pure": 56.3, "with_defects": 32.3}}, "below_which_half_of_the_heat_is_carried_by_relaxation_times_at_300_K": {"frequency_THz": {"pure": 2.0}, "free_path_nm": {"pure": 760}}, "mean_scattering_rates_of_phonons_at_300_K_per_ns": {"0.5 THz": {"by_the_defects": 0.0059, "by_their_mass_alone": 0.004, "by_their_bonds_alone": 0.0017, "in_the_pure_crystal": 0.88}, "1 THz": {"by_the_defects": 0.12, "by_their_mass_alone": 0.076, "by_their_bonds_alone": 0.033, "in_the_pure_crystal": 3.4}, "1.5 THz": {"by_the_defects": 1.1, "by_their_mass_alone": 0.55, "by_their_bonds_alone": 0.24, "in_the_pure_crystal": 3.5}, "2 THz": {"by_the_defects": 16, "by_their_mass_alone": 3.5, "by_their_bonds_alone": 2.0, "in_the_pure_crystal": 5.6}, "3 THz": {"by_the_defects": 44, "by_their_mass_alone": 11, "by_their_bonds_alone": 31, "in_the_pure_crystal": 32}, "4 THz": {"by_the_defects": 35, "by_their_mass_alone": 5.9, "by_their_bonds_alone": 24, "in_the_pure_crystal": 110}}}, "lowest_resonance": "none up to 4 THz, below which over 90% of the pure crystal's heat is carried", "the_guest's_neighbours": [{"to": "4 Ga", "distance_Å": 2.38, "stretching_constant_eV_per_Å2": 8.3}], "P's_neighbours_in_the_pure_crystal": [{"to": "4 Ga", "distance_Å": 2.37, "stretching_constant_eV_per_Å2": 6.5}], "principal_stiffnesses_against_moving_that_atom_alone_eV_per_Å2": {"Ge": [13.0, 13.0, 13.0], "P in the pure crystal": [12.5, 12.5, 12.5]}}}, "agreement": "At 300 K, 1e20 of these defects per cm³ lower the mean conductivity by 42% in r²SCAN, 43% in HSE06 and 44% in PBEsol. So the methods agree closely on the added resistivity, whose largest value is 1.20 times the smallest. Beside that of the P that it replaces, the guest's mean stiffness is 6% higher in r²SCAN, 5% higher in HSE06 and 4% higher in PBEsol. In every method the change of mass alone scatters more than that of the bonds. None of them has a resonance in the range that was searched.", "structure": {"host": {"cell_in_Å": {"r²SCAN": {"a": 5.467}, "HSE06": {"a": 5.463}, "PBEsol": {"a": 5.474}}, "sites_in_r²SCAN": [["Ga", "4a", 0.0, 0.0, 0.0], ["P", "4c", 0.25, 0.25, 0.25]], "starting_structure": "a measured one from the Crystallography Open Database"}, "the_guest's_place_in_r²SCAN_as_fractions_of_the_cell": [0.25, 0.25, 0.25], "nearby_atoms_in_r²SCAN_in_Å_from_the_guest_with_x_along_a_and_y_in_the_plane_of_a_and_b": [["Ge", 0.0, 0.0, 0.0], ["Ga", -1.37, -1.37, -1.37], ["Ga", 1.37, 1.37, -1.37], ["Ga", 1.37, -1.37, 1.37], ["Ga", -1.37, 1.37, 1.37], ["P", 2.75, 2.75, -0.01], ["P", -2.75, -2.75, -0.01], ["P", -2.75, -0.01, -2.75], ["P", 0.01, 2.75, -2.75], ["P", 2.75, -0.01, 2.75], ["P", 0.01, -2.75, 2.75], ["P", 2.75, -2.75, 0.01], ["P", -0.01, -2.75, -2.75], ["P", 2.75, 0.01, -2.75], ["P", -2.75, 2.75, 0.01], ["P", -2.75, 0.01, 2.75], ["P", -0.01, 2.75, 2.75]]}, "notes": {"on all the methods": ["These values are for this defect alone, spread at random, with no clusters or precipitates. The higher concentrations may be far more than the crystal can dissolve.", "A charged defect comes with free carriers or with other defects that balance its charge, and their own scattering is left out, as is any heat that carriers conduct. For a shallow dopant, the free carriers can scatter more than the dopant does.", "The charge's pull on the ions is included only within the supercell. In 16 tests in r²SCAN, carrying it on to 11 Å by Coulomb's law typically raised the added resistivity by about 10% (from −4 to +21%), so it's probably a little low here, unless other charges screen that pull. The rates at the lowest frequencies typically rose by half, and at most nearly threefold, while some others fell. In 56 more tests it moved the lowest resonance by over 10% in about a tenth, and at most by a factor of two.", "Spin–orbit coupling is left out.", "In r²SCAN, the added resistivity at 1e20 per cm³ changes by under 0.1% without the finest mesh of wavevectors, by relaxation times, and by 4.1% if the second neighbours' own force constants come from the strain alone.", "The pure crystal's own force constants and scattering rates were calculated once beforehand, in 113 core-hours, which the runs below leave out.", "VASP prints its BRMIX warning once in a charged cell's first, rough run, since that starts from neutral atoms' density. That one is harmless."]}, "run_times": ["r²SCAN relaxation in VASP, 2 runs (64 to 216 atoms): 344 to 535 s each on 32 vCPUs (AMD EPYC).", "r²SCAN relaxation in VASP (64 atoms): 67 s on 16 vCPUs (Intel Xeon).", "r²SCAN force constants in VASP (64 atoms): 528 s on 16 vCPUs (AMD EPYC).", "the change in the force constants, and the supercell's stability, 4 runs: 1 to 2 s each on 4 vCPUs (AMD EPYC, Intel Xeon).", "r²SCAN force constants in VASP, 2 runs (216 atoms): 1,160 to 1,528 s each on 32 vCPUs (AMD EPYC).", "the T-matrix, and the Boltzmann equation in phono3py, 3 runs: 293 to 859 s each on 16 vCPUs (AMD EPYC, Intel Xeon).", "the scattering's phase shifts, for any resonances, 3 runs: 93 to 106 s each on 16 vCPUs (AMD EPYC).", "HSE06 relaxation in VASP (64 atoms): 314 s on 16 vCPUs (AMD EPYC).", "HSE06 force constants in VASP (64 atoms): 1,113 s on 16 vCPUs (AMD EPYC).", "PBEsol relaxation in VASP (64 atoms): 50 s on 16 vCPUs (AMD EPYC).", "PBEsol force constants in VASP (64 atoms): 183 s on 16 vCPUs (AMD EPYC)."]}